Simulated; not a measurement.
{"subject": "Diffusion of one V adatom on monolayer h-BN", "series": ["Adatoms on monolayer h-BN, in which the adatom changes", "V adatoms on free-standing monolayers, in which the monolayer changes"], "substrate": "The cell has B₂₅N₂₅ and one adatom, in 12.50 × 12.50 Å at 60°, and is 15.5 Å high. The sheet is free-standing, with no atom held, and its unstrained r²SCAN+rVV10 lattice constant is 2.499 Å. The clean slab was relaxed in each semilocal method, also from one random shake, which found nothing lower by over 0.02 eV.", "method": {"r²SCAN+rVV10": "Plane-wave PAW in the DFT code, with a cutoff of 510 eV (the middle of a smooth one), 2 × 2 k-points centred on Γ, Gaussian smearing of 0.01 eV extrapolated to zero, and a dipole correction. Spin is collinear, with a free moment. Each site and saddle is converged to 0.03 eV/Å on DFT's own forces, and each saddle's DFT curvature along its path is negative or nearly zero, unless a doubt says otherwise. Forces had an SCF tolerance of 1e-6 eV an atom, which is looser than the default. Each energy had the default, and the program's search for lower electronic states.", "rev-vdW-DF2": "Converged in the same way at its own lattice constant (+0.4%), with a cutoff of 510 eV. r²SCAN+rVV10's points didn't give its barriers, so it had a search of its own, from those paths.", "PBEsol": "Converged in the same way at its own lattice constant (+0.2%), with a cutoff of 510 eV. r²SCAN+rVV10's points didn't give its barriers, so it had a search of its own, from those paths.", "HSE06+D3(BJ)": "Single points on r²SCAN+rVV10's structures, at 510 eV, with the search for lower electronic states. D3 has its published weights, under which its coefficients can jump along a path, so the barriers are HSE06's without it. Only each route's highest saddle was repeated.", "search": "The learned potential PET-OMat-S v1.0.0, corrected to this case's 46 r²SCAN+rVV10 points, proposed the structures. From 6 unlike places it found 1 site and traced 1 path between sites. Exchange with the surface's atoms isn't covered. Every energy here is DFT's, but which sites a saddle joins, and the stability of each point in other directions, rest on that corrected potential.", "left_out": "The energies have no zero-point or thermal part, and no spin–orbit coupling. The cell is neutral, and the surface has no defects but those named."}, "known_errors": ["Against 87 measured barriers on flat faces, mostly of metals, r²SCAN+rVV10's median error is 26% (0.08 eV), more often too high than too low, which misses our mark of 20%. Between cases that share an adatom or a substrate and differ by over 0.1 eV, it has the right order in 169 of 186 pairs, with a mean error of 47% of the mean difference. The measurements have errors too, and those of different laboratories sometimes differ severalfold. Only 9 of them aren't on metals (Ge(001), Si(001), TiO2(110), graphene), and there the median error is 31% (0.09 eV), or 26% in PBEsol.", "Against 26 measured adsorption energies of metal atoms, nearly all on metals, r²SCAN+rVV10's median error is 26% (0.53 eV; always guessing the measured median gives 15%), and it binds too strongly in 21. That misses our mark of 10%.", "A harder search from other starts, begun on another potential, was made for 10 random cases of this sort. It changed 1 of 8 barriers by over 0.03 eV (+0.03 eV), and 1 more had a value in only one of the searches. Rearranged structures are only met by chance, and it met one over 0.1 eV below the usual search's lowest in none of those cases. In one its lowest site was 0.4 eV (15%) higher.", "In 5 random cases on sheets, a wider cell changed barriers by a mean of 0.01 eV (2% of their mean size) and at most 0.02 eV, and adsorption energies by a mean of 0.03 eV (1% of their mean size) and at most 0.08 eV. In 1 case the larger cell gave no barrier."], "meanings": "An adsorption energy is from the clean slab and the free atom, and is negative where the atom binds. A barrier for hopping is the highest saddle on the lowest route that was found from the adatom's lowest site to a copy of it, less that site's energy. A structure counts as rearranged, and not as a site, if an atom of the slab has left its place, or if the adatom lies over 2 Å below where it would touch the slab from above (by covalent radii).", "energies_eV": {"barrier for hopping, in the easiest direction": {"rev-vdW-DF2": 0.257, "PBEsol": 0.264}, "adsorption energy": {"r²SCAN+rVV10": -0.665, "rev-vdW-DF2": -0.788, "PBEsol": -0.864, "HSE06+D3(BJ)": -0.539}}, "not_found": ["r²SCAN+rVV10 has no barrier for hopping in the easiest direction, as it didn't converge on a saddle at the top of the path."], "agreement_between_methods": ["The barrier for hopping spans 0.007 eV among these 2 methods, or 3% of their mean size.", "The adsorption energy spans 0.325 eV among these 4 methods, or 46% of their mean size.", "They agree on the sign of each energy that more than one of them gives."], "rates_per_second": {"about": "At 25, 100, 250 and 400 °C, for crossing one copy of that saddle from the site that its barrier counts from, by transition-state theory with no tunnelling or recrossing. The prefactors haven't been checked against measurements, and an error of 0.1 eV in a barrier changes a rate 49-fold at 25 °C and 5.6-fold at 400 °C.", "hopping, in the easiest direction": {"prefactor": "6.2e12, 7.8e12, 1.1e13, 1.4e13 (assumed to be kT/h, so these rates may be tenfold off or more)", "rev-vdW-DF2": "2.8e8, 2.6e9, 3.6e10, 1.7e11", "PBEsol": "2.1e8, 2.1e9, 3.1e10, 1.5e11", "fastest_over_slowest": "1.3, 1.2, 1.2, 1.1"}}, "sites_and_saddles_in_r²SCAN+rVV10": {"lowest site": {"place": "the site above N", "nearest_neighbours_A": "1 N at 2.25, 1 B at 2.69, 2 B at 2.70", "height_over_the_clean_slab's_outermost_atom_A": 2.32, "most_displaced_atom_of_the_slab": "N, by 0.07 Å", "adatom's_Bader_charge_e": 0.23, "adatom's_Hirshfeld_moment_muB": 4.43, "cell's_moment_muB": 5.0, "highest_filled_and_lowest_empty_level_at_the_sampled_k_points_from_the_vacuum_eV": {"r²SCAN+rVV10": [-3.13, -2.01], "HSE06+D3(BJ)": [-3.94, -1.53]}, "atoms_around_the_adatom_A": "V 0.00 0.00 0.00; N 0.01 0.00 -2.25; B -1.26 -0.73 -2.27; B 0.01 1.45 -2.27; B 1.27 -0.73 -2.27; N -2.50 0.00 -2.31; N -1.25 2.16 -2.31; N -1.24 -2.17 -2.31; N 1.26 2.16 -2.31; N 1.26 -2.17 -2.31; N 2.51 0.00 -2.31; B -2.50 1.44 -2.31; B 0.01 -2.90 -2.31; B 2.51 1.44 -2.32"}}, "in_the_other_searches": {"rev-vdW-DF2": {"lowest site": {"place": "the site above N", "nearest_neighbours_A": "1 N at 2.21, 3 B at 2.66", "size_of_the_adatom's_moment_muB": 4.34}, "saddle of the easiest hop": {"place": "0.4 Å from a hexagon's centre", "nearest_neighbours_A": "1 B at 2.42, 2 N at 2.48, 1 B at 2.74, 1 B at 2.75", "size_of_the_adatom's_moment_muB": 4.33}}, "PBEsol": {"lowest site": {"place": "the site above N", "nearest_neighbours_A": "1 N at 2.15, 3 B at 2.58", "size_of_the_adatom's_moment_muB": 4.25}, "saddle of the easiest hop": {"place": "0.3 Å from a hexagon's centre", "nearest_neighbours_A": "1 B at 2.36, 2 N at 2.39, 2 B at 2.61", "size_of_the_adatom's_moment_muB": 4.24}}}, "clean_surface": {"band_edges_on_a_Γ_centred_3x3_mesh_from_the_vacuum_eV": {"r²SCAN+rVV10": [-6.04, -0.84], "HSE06+D3(BJ)": [-6.57, -0.9]}, "the_same_at_the_k_points_of_the_adatom's_runs,_which_can_miss_the_edges": {"r²SCAN+rVV10": [-6.23, -0.84], "HSE06+D3(BJ)": [-6.77, -0.9]}}, "free_atom": {"moment_muB": {"r²SCAN+rVV10": 5.0, "rev-vdW-DF2": 5.0, "PBEsol": 5.0, "HSE06+D3(BJ)": 5.0}, "has_fractional_occupations_in": ["rev-vdW-DF2", "PBEsol"], "note": "Each is that method's lowest state, while the real atom has 3 unpaired electrons (by ASE's table)."}, "run_times": ["r²SCAN+rVV10 scan of a sheet's lattice constant in the DFT code (2 atoms): 7 s on 8 vCPUs (AMD EPYC).", "r²SCAN+rVV10 relaxation of a clean slab (50 atoms): 38 s on 16 vCPUs (AMD EPYC).", "search for sites and paths on the learned potential PET-OMat-S v1.0.0 (51 atoms): 50 s on 8 vCPUs (Intel Xeon).", "r²SCAN+rVV10 single points that steer the search in the DFT code, 4 runs (51 atoms): 11 to 27 s each on one H100.", "search for sites and paths on the learned potential PET-OMat-S v1.0.0, corrected to the DFT points so far, 12 runs (51 atoms): 54 to 183 s each on 8 vCPUs (AMD EPYC, Intel Xeon).", "r²SCAN+rVV10 points that settle a minimum, and its search for lower states, in the DFT code (51 atoms): 39 s on one H100.", "r²SCAN+rVV10 points that settle a saddle, and its search for lower states, in the DFT code, 3 runs (51 atoms): 111 to 186 s each on one H100.", "r²SCAN+rVV10 single point of a clean slab, with the search for lower states, in the DFT code (50 atoms): 35 s on 16 vCPUs (AMD EPYC).", "r²SCAN+rVV10 states of a free atom in the DFT code (1 atoms): 96 s on 8 vCPUs (AMD EPYC).", "r²SCAN+rVV10 single point of a clean slab, for its band edges, in the DFT code (50 atoms): 6 s on one H200.", "rev-vdW-DF2 scan of a sheet's lattice constant in the DFT code (2 atoms): 8 s on 8 vCPUs (AMD EPYC).", "rev-vdW-DF2 relaxation of a clean slab, 2 runs (50 atoms): 7 to 60 s each on 16 vCPUs (AMD EPYC).", "rev-vdW-DF2 single point of a clean slab, with the search for lower states, in the DFT code (50 atoms): 23 s on 16 vCPUs (AMD EPYC).", "rev-vdW-DF2 states of a free atom in the DFT code (1 atoms): 82 s on 8 vCPUs (AMD EPYC).", "rev-vdW-DF2 points that settle a minimum, and its search for lower states, in the DFT code (51 atoms): 24 s on one H100.", "rev-vdW-DF2 single points that steer the search in the DFT code, 3 runs (51 atoms): 14 to 22 s each on one H100.", "rev-vdW-DF2 points that settle a saddle, and its search for lower states, in the DFT code (51 atoms): 140 s on one H100.", "PBEsol scan of a sheet's lattice constant in the DFT code (2 atoms): 7 s on 8 vCPUs (AMD EPYC).", "PBEsol relaxation of a clean slab, 2 runs (50 atoms): 7 to 28 s each on 16 vCPUs (AMD EPYC).", "PBEsol single point of a clean slab, with the search for lower states, in the DFT code (50 atoms): 20 s on 16 vCPUs (AMD EPYC).", "PBEsol states of a free atom in the DFT code (1 atoms): 27 s on 8 vCPUs (AMD EPYC).", "PBEsol points that settle a minimum, and its search for lower states, in the DFT code (51 atoms): 29 s on one H100.", "PBEsol single points that steer the search in the DFT code, 3 runs (51 atoms): 13 to 14 s each on one H100.", "PBEsol points that settle a saddle, and its search for lower states, in the DFT code, 2 runs (51 atoms): 31 to 99 s each on one H100.", "HSE06+D3(BJ) single point of a clean slab, with the search for lower states, in the DFT code (50 atoms): 27 s on one H200.", "HSE06+D3(BJ) states of a free atom in the DFT code (1 atoms): 191 s on 8 vCPUs (Intel Xeon).", "HSE06+D3(BJ) single point of a clean slab, for its band edges, in the DFT code (50 atoms): 14 s on one H200.", "HSE06+D3(BJ) single points, with the search for lower states, in the DFT code (51 atoms): 26 s on one H100."]}